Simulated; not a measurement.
{"formula": "BaAl(BO3)F2", "space_group": "P-62c", "property": "band gap under pressure", "method": {"name": "r²SCAN, from cells of slightly less and more volume with the shape and atoms relaxed, at 0 K", "program": "dft", "known_error": "In our tests of r²SCAN on nine mostly stiff crystals without moments, the gap's dE/d ln V was on average 1.0 eV from the measured one and its dE/dP 7 meV per GPa, though a soft crystal's error per GPa can be many times that."}, "notes": ["The remaining notes are on the crystal's structure and ground state.", "The gap in r²SCAN is typically 20 to 30% too narrow, by our tests."], "values": {"gap_slope_with_pressure_meV_per_GPa": 110, "gap_slope_with_log_volume_eV": -8.26, "least_direct_gap_slope_with_log_volume_eV": -7.39, "hydrostatic_bulk_modulus_GPa": 74.8}, "structure": {"cell": {"a": 4.887, "c": 9.372}, "sites": [["Ba", "2a", 0, 0, 0], ["Al", "2c", "1/3", "2/3", 0.25], ["B", "2d", "2/3", "1/3", 0.25], ["O", "6h", 0.3829, 0.0555, 0.25], ["F", "4f", "1/3", "2/3", 0.0538]], "relaxed_in": "r²SCAN", "starting_structure": "a measured one from the Crystallography Open Database"}, "ground_state": {"method": "r²SCAN", "program": "dft", "energy_above_hull_meV_per_atom": 0, "band_gap_eV": 7.2, "magnetic_order": "none"}, "notes_on_the_results": {"notes": ["With 2% less and more volume (steps of 0.02 in ln V), and the shape and atoms relaxed, the pressure changes by +1.58 and −1.41 GPa, which is a bulk modulus of 74.8 GPa. Each 1% of volume changes a by 0.20% and c by 0.59%.", "The r²SCAN gap changes by +166 meV when squeezed and by −164 meV when stretched, so dE/d ln V is −8.26 eV and dE/dP is 110.3 meV per GPa.", "The least direct gap changes by +148 meV when squeezed and by −148 meV when stretched, so its dE/d ln V is −7.39 eV and its dE/dP is 98.7 meV per GPa.", "The remaining notes are on the crystal's structure and ground state.", "The crystal's relaxation began in space group P-6 with 16 atoms in the primitive cell, and ended within 0.03 Å of the higher symmetry of space group P-62c."]}, "run_times": {"this_property": ["r²SCAN relaxation in a fixed cell, 5 runs (16 atoms, 256 k-points): from 7 s (1 step) to 21 s (3 steps) on 16 vCPUs, summing to 74 s.", "r²SCAN single point with band energies, 3 runs (16 atoms, 75 k-points): from 12 s (bands at 23 k-points) to 15 s (bands at 28 k-points) on 4 vCPUs (Intel Xeon), summing to 41 s.", "Together these used 22 vCPU-minutes."]}}